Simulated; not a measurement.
{"formula": "RhPt4", "space_group": "R-3m", "property": "magnetic ground state among collinear orders", "method": {"name": "r²SCAN", "program": "dft", "known_error": "On metals with no moment on V to Ni or in an f shell in our tests, it told rightly whether a magnet has a net moment or is an antiferromagnet in 4 of 7, gave moments to 7 of 18 that have no magnetic order, and made weak magnets' moments several times too large. Its competing phases and elements may have used any of our builds. Put on one zero, their energies agreed within 0.13 meV per atom in nine of ten, but about one magnetic run in fifty ended in another state."}, "notes": ["The moments are spins alone, and a site's is that within a sphere whose radius is about 0.4 of its atom's shortest bond.", "A label such as Pt1 counts that element's sites, in the structure's order.", "The values with spin–orbit coupling rest on a further run, with no atom moved and the spins started along c. All the others leave it out.", "Another structure of this formula, one from Alexandria in space group I4/m, lies 10 meV per atom below the crystal.", "The magnetic orders were compared without spin–orbit coupling, which is strong on Rh, and can change which is lowest.", "r²SCAN can give a metal moments that are too large, or that the real one lacks, and can choose the wrong order."], "caution": "Some of these results are doubtful; see the notes after them.", "values": {"magnetic_order": "antiferromagnetic", "kind_of_order_is_decided_in_this_method": false, "net_moment_μB_per_formula_unit": 0.0, "site_moments_μB": {"Rh": [1.06, -1.06], "Pt1": [0.1, -0.1], "Pt2": [0.39, -0.39]}, "with_spin_orbit": {"sizes_of_spin_moments_μB": {"Rh": 0.95, "Pt": {"from": 0.09, "to": 0.34}}}, "without_it_on_the_same_k_points": {"sizes_of_spin_moments_μB": {"Rh": 1.1, "Pt": {"from": 0.08, "to": 0.4}}}, "list_of_orders": [{"order": "the ground state's order (spins opposed in all of the Pt2–Pt2 pairs at 6.95 Å)", "energy_meV_per_magnetic_atom": -3.8}, {"order": "parallel spins", "energy_meV_per_magnetic_atom": 0}, {"order": "no moments", "energy_meV_per_magnetic_atom": 36}]}, "structure": {"cell": {"a": 2.766, "c": 34.095}, "sites": [["Rh", "3a", 0, 0, 0], ["Pt", "6c", 0, 0, 0.2006], ["Pt", "6c", 0, 0, 0.398]], "relaxed_in": "r²SCAN", "starting_structure": "a calculated one from the Alexandria database"}, "ground_state": {"method": "r²SCAN", "program": "dft", "energy_above_hull_meV_per_atom": 10}, "notes_on_the_results": {"notes": ["By their coarse meshes of k-points, the list's energies can be several meV off.", "The magnetic order is undecided, since the lowest states are too close to rank with confidence. One of them has a net moment of 2.1 μB per formula unit, and the values are for another. Spins are parallel out to 11.06 Å, and opposed in all of the Rh–Rh pairs at 11.48 Å and in all at 11.81 Å. The spins form alternating (001) layers, 11.4 Å apart.", "This is the lowest state found from 11 collinear starts. The list's distances and energies, per Rh, are from rougher runs with fewer k-points, on the structure relaxed from parallel spins. With the full k-points, and relaxed only where that promised a gain, this state lies 3.4 meV per Rh below parallel spins. Relaxing this order promised next to no gain, so its structure is the one to which the parallel start relaxed."]}}